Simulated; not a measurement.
{"formula": "Ga4SnS7", "space_group": "Pc", "property": "point defect", "of": {"defect": "Ni on Ga's site", "site": ["Ga", "2a", 0, 0.0605, 0]}, "method": {"name": "r²SCAN supercell at one k-point, searched from several starting structures in PBEsol, corrected for its size, and set against HSE06's band edges", "program": "VASP 6.6.1, with our DFT code for the band edges and the permittivity, and pydefect 0.10.1 for the correction", "known_error": "Twenty-nine levels of Ti to Cu, nearly all in tetrahedral semiconductors, were 0.2 eV from measured ones on average, but both in gaps of over 3.5 eV were 0.8 too high; formation energies were 0.5 eV off for Schottky and Frenkel pairs, nearly all in halides, and a like calculation of neutral oxygen vacancies was 0.8 eV off."}, "notes": ["Only the nearest neighbours are listed, so longer bonds may be left out.", "The remaining notes are on the crystal's structure and ground state.", "The gap in r²SCAN is typically 20 to 30% too narrow, by our tests."], "caution": "Some of these results are doubtful; see the notes after them.", "values": {"stable_charges": null, "transition_levels": null, "formation_energy_with_fermi_level_at_valence_band_top_eV": null, "formation_energy_with_fermi_level_in_mid_gap_eV": null}, "structure": {"cell": {"a": 7.31, "b": 6.42, "c": 12.515, "beta": 106.36}, "sites": [["Ga", "2a", 0, 0.0605, 0], ["Ga", "2a", 0.2491, 0.4251, 0.508], ["Ga", "2a", 0.3703, 0.2469, 0.2424], ["Ga", "2a", 0.5044, 0.0726, 0.0022], ["Sn", "2a", 0.8489, 0.3677, 0.1984], ["S", "2a", 0.0916, 0.0642, 0.1915], ["S", "2a", 0.2163, 0.2435, 0.9294], ["S", "2a", 0.3629, 0.4198, 0.6924], ["S", "2a", 0.4771, 0.2628, 0.4367], ["S", "2a", 0.6029, 0.0608, 0.1935], ["S", "2a", 0.7325, 0.2586, 0.9565], ["S", "2a", 0.9626, 0.2702, 0.4358]], "relaxed_in": "r²SCAN", "starting_structure": "a measured one from the Crystallography Open Database"}, "ground_state": {"method": "r²SCAN", "program": "our DFT code", "energy_above_hull_meV_per_atom": 0, "magnetic_order": "none"}, "notes_on_the_results": {"notes": ["Charges from +3 to −3 were calculated, in a supercell of 48 atoms whose images lie 9.7 Å apart. There, at one mean-value k-point, away from Γ, VASP relaxed 39 defect structures with PBEsol, and then, with r²SCAN, the best at each charge that the defect held. A relaxation stops, often at its first step in the second functional, once it is predicted to gain under 4 meV more in the first or 8 meV in the second, and that gain is counted. One that runs out of steps may have up to 50 meV left. The size correction (after Kumagai and Oba) uses a static permittivity of 8 to 21 by axis. Of three sites it is on the one that is lowest at a charge of −1, by 0.00 and 0.11 eV in PBEsol. Its other charges were started only there, and on another site its levels may differ. Of the four sites that Ga has, only three were calculated.", "The band edges are HSE06's, by our DFT code, 3.2 eV apart. Aligned by the mean electrostatic potential, HSE06's valence-band top lies 0.30 eV below r²SCAN's, and its conduction-band bottom 0.25 eV above r²SCAN's, whose gap is 2.69 eV with the supercell's settings. These values leave out spin–orbit coupling, which hardly changes the ground state's gap. Unless it is said below, a deep level stays put while those edges move, so its depth changes by that edge's shift.", "The defect's levels aren't settled, since at a charge of +3 the whole cell rearranged. Started from the same rearrangement, the perfect supercell gains nothing that matters in PBEsol, so the rearrangement is the defect's own, and reaches too far for this cell.", "The study goes on without counting those runs of the defect, so none of the numbers below is settled. As the Fermi level rises through the gap, the defect's charge goes from +3 to 0, then −1, then −2. (+3/0) lies 0.21 eV above the valence-band top and 3.04 eV below the conduction-band bottom. It takes more than one electron at once (negative U), and there the charge +2 lies 0.22 eV higher and +1 lies 0.20 eV higher. (0/−1) lies 0.94 eV above the valence-band top and 2.30 eV below the conduction-band bottom. (−1/−2) lies 2.38 eV above the valence-band top and 0.86 eV below the conduction-band bottom.", "At a charge of −1, with two unpaired electrons and 79% of the atoms' spin on one Ni, it has 4 S at 2.25 to 2.29 Å, where Ga had 4 S at 2.26 to 2.33 Å. At a charge of −2, with one unpaired electron and 86% of the atoms' spin on one Ni, it has 4 S at 2.24 to 2.36 Å, where Ga had 4 S at 2.26 to 2.33 Å. At a charge of 0, with three unpaired electrons and 61% of the atoms' spin on one Ni, it has 4 S at 2.18 to 2.27 Å, where Ga had 4 S at 2.26 to 2.33 Å. At a charge of +3, with four unpaired electrons and 45% of the atoms' spin on one Ni, it has 4 S at 2.21 to 2.27 Å, where Ga had 4 S at 2.26 to 2.33 Å, and 2 S atoms have moved 0.7 to 1.0 Å off their sites.", "Formation energy, not settled: 0.63 eV with the Fermi level in mid-gap (0.69 eV at the valence-band top and −1.85 eV at the conduction-band bottom), under the conditions of growth that favour the defect most, with chemical potentials, counted from the elements at 0 K, of −0.59 eV for Ni and −1.38 eV for Ga, in equilibrium with solid Ga₂Sn₂S₅ from the Materials Project, solid SnS₂ from the Materials Project and solid NiGa₂S₄ from the Materials Project. Where the energy is below zero, the defect would form until it had moved the Fermi level.", "At a charge of 0 the defect can capture an electron from the conduction-band bottom, which frees 2.30 eV. Its luminescence isn't settled, since its levels aren't, so these numbers are only for information. The atoms then move, by 4.9 amu^½ Å in mass-weighted distance, and give 0.50 eV to phonons, so the emission peaks at 1.80 eV. Of that relaxation, 0.20 eV is the correction for the cell's size, mostly for the ions' polarisation beyond it. The motion and its forces are only those within the cell. By the forces that set off that motion, the phonons' mean energy is 31 meV, and so the Huang–Rhys factor is 16. That makes the band 0.29 eV wide at half its height in the cold, and 0.40 eV at 300 K. The two states' parabolas cross 1.6 eV up, which is the classical barrier to capture without light. Any error in HSE06's gap passes into these energies.", "At a charge of +3 and +2 at least one starting structure didn't settle, or rearranged the whole cell, and is left out. Where Ni has a partly filled d or f shell, its levels are less sure, since r²SCAN misplaces such a shell. That near the valence-band top, and at so high a charge, (+3/0) may not lie in the gap at all, given the error of the correction for the cell's size.", "These further numbers aren't settled. Another state at a charge of +3 isn't counted, since the whole cell rearranged. If it is counted, then by r²SCAN's own states, at +3, +2, +1, 0, −1, −2 and −3, (+3/0) lies 0.28 eV above the valence-band top."]}, "run_times": {"this_property": ["Our DFT code, r²SCAN single point (24 atoms, 24 k-points): 23 s on 4 vCPUs (AMD EPYC).", "Our DFT code, HSE06 single point with band energies (24 atoms, 24 k-points, bands at 2 k-points): 3.1 min on 32 vCPUs (AMD EPYC).", "Our DFT code, r²SCAN single point with band energies (24 atoms, 36 k-points, bands at 4 k-points): 13 s on 16 vCPUs (AMD EPYC).", "Our DFT code, r²SCAN DFPT Γ-point phonons, permittivity and Born charges with their ground state (24 atoms, 36 k-points, further k-points of its own for the field's response): 2.8 min on 16 vCPUs (AMD EPYC).", "pydefect, finite-size charge corrections, 46 runs: 2 to 4 s each on 4 vCPUs, summing to 1.9 min.", "Its runs, timed or not, include those on the perfect crystal, and any on an element, but not those behind its hull of competing phases."]}}